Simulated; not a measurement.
{"formula": "NaAlH3", "space_group": "Imm2", "property": "electric field gradients and quadrupole couplings", "method": {"name": "r²SCAN", "program": "dft", "known_error": "In our tests on 74 crystals, 83 quadrupole couplings of various elements lay typically 10% from the measured ones, and within 25% four times in five, though small ones can be far off."}, "notes": ["The gradients are for atoms at rest. Vzz is the tensor's principal value of largest size. A coupling is the size of eQVzz/h, for the isotope's tabulated quadrupole moment Q (Stone, IAEA, INDC(NDS)-0833, 2021). A site's number counts its element's sites in the structure's order.", "Our tests had no ²H.", "The remaining notes are on the crystal's structure and ground state.", "The gap in r²SCAN is typically 20 to 30% too narrow, by our tests."], "values": {"sites": {"Na": {"Vzz_1e21_V_per_m2": 0.65, "asymmetry": 0.05, "isotope": "23Na", "quadrupole_coupling_size_MHz": 1.64, "highest_NQR_line_MHz": 0.818}, "Al": {"Vzz_1e21_V_per_m2": -1.76, "asymmetry": 0.71, "Vzz_axis": "at 58° to the line to its nearest atom, an H", "isotope": "27Al", "quadrupole_coupling_size_MHz": 6.24, "highest_NQR_line_MHz": 1.73}, "H1": {"Vzz_1e21_V_per_m2": 0.88, "asymmetry": 0.19, "isotope": "2H", "quadrupole_coupling_size_MHz": 0.061, "highest_NQR_line_MHz": 0.049}, "H2": {"Vzz_1e21_V_per_m2": 0.86, "asymmetry": 0.13, "isotope": "2H", "quadrupole_coupling_size_MHz": 0.06, "highest_NQR_line_MHz": 0.047}}}, "structure": {"cell": {"a": 6.821, "b": 9.275, "c": 4.544}, "sites": [["Na", "4d", 0, 0.1847, 0], ["Al", "4c", 0.308, 0, 0.4277], ["H", "4c", 0.2077, 0, 0.1006], ["H", "8e", 0.2145, 0.1468, 0.5754]], "relaxed_in": "r²SCAN", "starting_structure": "a calculated one from the Alexandria database"}, "ground_state": {"method": "r²SCAN", "program": "dft", "energy_above_hull_meV_per_atom": 55, "magnetic_order": "none"}, "notes_on_the_results": {"notes": ["By Löwdin's projections, Al's p orbital along the axis of Vzz holds 0.86 electrons, and the two across it 0.62 each on average. These counts move charge from anions to cations, so they compare only between sites with like neighbours, and to about 0.03 electron. In our tests such counts followed large changes of a gradient, but not always those of about 10%."]}, "run_times": {"this_property": ["r²SCAN single point with electric field gradients (10 atoms, 256 k-points): 10 s on 4 vCPUs (Intel Xeon).", "r²SCAN single point (10 atoms, 256 k-points): 27 s on 4 vCPUs (Intel Xeon).", "Together these used 2.5 vCPU-minutes."]}}